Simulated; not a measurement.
{"formula": "Sn3As4", "space_group": "P-43m", "property": "dielectric response", "method": {"name": "r²SCAN perturbation theory for the field, and r²SCAN+rVV10 finite displacements for the vibrations, at 0 K", "program": "dft", "known_error": "In our tests against measurements, in r²SCAN, electronic permittivities of main-group and closed-shell compounds were typically 4% too high (65 crystals), and static ones under 20 were 4% off (85, mostly measured at room temperature)."}, "notes": ["In our tests on crystals that have gaps under 1.5 eV and no Pb or Bi, the electronic permittivity was up to 40% off.", "The indices and the reflectance, at normal incidence, hold well below the gap and above the vibrations, and the polarisability is by Clausius and Mossotti's relation.", "Tensors have x along a and y in the plane of a and b, and a Born tensor is that of the atom at its site's listed position, with a row for each direction of the field.", "The listed frequencies are harmonic, at Γ and transverse, with each degenerate set given once. Stability away from Γ wasn't calculated.", "The static permittivity is for a cell that keeps its shape, so it leaves out any part from a piezoelectric strain.", "The values leave out spin–orbit coupling."], "caution": "Some of these results are doubtful; see the notes after them.", "structure": {"cell": {"a": 5.777}, "sites": [["Sn", "3c", 0, 0.5, 0.5], ["As", "4e", 0.2141, 0.2141, 0.2141]], "relaxed_in": "r²SCAN+rVV10", "starting_structure": "a calculated one from the Materials Project"}, "values": {"static_permittivity": 17.2, "electronic_permittivity": 15.2, "ionic_permittivity": 2.09, "refractive_index": 3.89, "principal_refractive_indices": [3.892, 3.892, 3.892], "birefringence": 0.0, "reflectance_below_the_gap": 0.35, "electronic_polarisability_Å3_per_formula_unit": 38.0, "static_permittivity_tensor": [[17.2, 0, 0], [0, 17.2, 0], [0, 0, 17.2]], "electronic_permittivity_tensor": [[15.2, 0, 0], [0, 15.2, 0], [0, 0, 15.2]], "born_charges_e": [{"site": "Sn", "mean": 2.39, "tensor": [[2.59, 0, 0], [0, 2.28, 0], [0, 0, 2.28]]}, {"site": "As", "mean": -1.79, "tensor": [[-1.79, 0.44, 0.44], [0.44, -1.79, 0.44], [0.44, 0.44, -1.79]]}], "infrared_active_frequencies_cm-1": [91, 183, 227], "permittivity_that_each_adds": [0.31, 0.44, 1.33], "other_optical_frequencies_cm-1": [59, 168, 192, 217], "highest_polar_longitudinal_frequency_cm-1": 237}, "ground_state": {"method": "r²SCAN+rVV10", "program": "dft", "energy_above_hull_meV_per_atom": 14, "magnetic_order": "none"}, "notes_on_the_results": {"notes": ["The least direct gap is only 0.95 eV in r²SCAN+rVV10, whose gaps are usually too narrow, so the electronic permittivity and the figures that grow with it may be too large. In our tests r²SCAN's ε∞ was 7% above measurement in GaAs, but 29% in Cu₂O, whose band edge has d states.", "Of the 2.09 that the ions add to the mean permittivity, 1.33 comes from the vibration at 227 cm⁻¹ (kinetic energy 53% Sn and 47% As), 0.44 from that at 183 cm⁻¹ (54% As and 46% Sn) and 0.31 from that at 91 cm⁻¹ (54% As and 46% Sn). The polar vibrations' mean frequency, weighted by what each adds and taken over inverse squares, is 165 cm⁻¹.", "The lowest optical vibration's kinetic energy is 60% Sn and 40% As, and the highest one's 53% Sn and 47% As.", "The remaining notes are on the crystal's structure and ground state.", "At its size, the gap in r²SCAN+rVV10 is typically 20 to 40% too narrow, by our tests, and can be under half the real one."]}, "run_times": {"this_property": ["r²SCAN+rVV10 finite-difference Γ-point phonons with their ground state (7 atoms, 108 k-points): 14 s on 16 vCPUs (AMD EPYC).", "r²SCAN DFPT permittivity and Born charges with their ground state (7 atoms, 108 k-points, 500-point k-mesh for the density and further k-points of its own for the field's response): 80 s on 4 vCPUs (AMD EPYC).", "Together these used 9.1 vCPU-minutes."]}}